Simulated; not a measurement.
{"material": "Al0.67Sc0.33N with Y on 8.33% of the cation sites, as a (0001) film at +3% biaxial strain", "series": ["Wurtzites with 4 Y on cation sites, in a cell of 48 formula units, as a film at +3% strain: the host changes", "Al0.67Sc0.33N with 4 X on cation sites, in a cell of 48 formula units, as a film at +3% strain: the element X changes", "Al0.67Sc0.33N with 4 Y on cation sites, in a cell of 48 formula units, as a film: the strain changes", "Al0.67Sc0.33N with n Y on cation sites, in a cell of 48 formula units, as a film at +3% strain: the number n changes"], "method": "Plane-wave PAW DFT in our DFT code, with static nuclei, in a neutral periodic cell of 48 formula units, Al28Sc16Y4N48. Structures were searched with the learned potential PET-MAD, which also proposed the steps, and relaxed on r²SCAN+rVV10's forces at the k-point (¼, ¼, ¼). Values in r²SCAN, PBEsol and LDA are each relaxed again in that functional, on its own lattice, and HSE06's are single points on the r²SCAN+rVV10 structures. Energies, gaps and charges are taken on four k-points that include Γ, after a search for lower electronic states, which also tries spin in the main method, and in the others if the gap is narrow. A gap is between the last filled and the first empty level there, a defect's included. The smooth cutoff is centred at 570 eV, or 510 eV in HSE06. The film is a bulk cell with no surfaces, whose plane is held at this strain from the same composition's stress-free wurtzite phase (positive is tensile). Its height is free. The cations are in one fixed quasi-random arrangement. Coordinations are Hoppe's effective ones, with their weighted bond lengths. The dopants' and vacancies' sites aren't searched again in the reversed state, so it can differ in energy. Uniform reversal is a climbing elastic band on which the columns of atoms along c are held in step. The atoms are otherwise free. A barrier is its top over the starting state. That top wasn't tested for a second unstable direction, so a lower way may lie beside it. The polarisation is half the charge that a reversal moves along c, by Berry phases. Those phases, and the images' and the reversed state's energies, are at (¼, ¼, ¼). The steepest slope is the field along c at which the band's own path would run downhill throughout. Nothing is relaxed in a field, so it only estimates the intrinsic coercive field. Real films switch by nuclei and moving walls, at lower fields. The free path holds no atoms, and its barrier depends on the cell's size. It was searched with PET-MAD, on which its way between the saddles rests. The other methods have only the saddle that is highest in the main one.", "known_errors": ["The checks against measurements give mean differences, for r²SCAN+rVV10 unless another method is named. Our marks were set beforehand. A value's is in brackets, and changes between compositions or stresses have to be within 50% of their size, with 80% going the right way.", "The polarisation, against the remanent one of AlScN, AlBN, AlYN, AlGdN, GaScN and ZnMgO films: 7% off on 15 values (mark 10%); the changes are 37% off; 6 of 6 go the right way. This met our marks.", "The steepest slope of a uniform reversal's energy against its polarisation, in stress-free cells, against alloy films' coercive fields: 4.0 times as large on 9 values (mark 50%). This missed our marks. In clamped AlScN it's 6 times. Films switch by nuclei and moving walls.", "That slope's relative changes, against those of coercive fields: the changes are 39% off; 12 of 14 go the right way. This met our marks.", "Barriers have no measured values. Other dopants weren't checked, nor the effects of vacancies.", "VASP's r²SCAN+rVV10 differs by 1% on 6 barriers (of 228 meV per formula unit on average).", "In undoped crystals, on 24 barriers (of 409 meV per formula unit on average), the differences from the RPA are 3% for r²SCAN+rVV10, 4% for r²SCAN, 8% for PBEsol, 4% for LDA and 2% for HSE06.", "The free path is searched twice, the second time harder, and the lower sound one is kept. ", "Our DFT code warns that the Berry phases' mesh is coarse, but 2×2×4 k-points changed 7 polarisations by 0.2% at most.", "Another quasi-random arrangement of the dopants changed 12 uniform barriers by 4% on average, and 19 meV per formula unit at most."], "starting_state": {"r²SCAN+rVV10": {"a_A": 3.426, "c_A": 4.789, "c_over_a": 1.398, "mean_u": 0.4231, "least_and_most_buckling_of_a_column_A": [0.11, 0.51], "volume_per_cation_site_A3": 24.35, "by_element": {"Al": {"coordination": 3.9, "bond_A": 1.935, "bader_charge_e": 2.49}, "Sc": {"coordination": 4.2, "bond_A": 2.12, "bader_charge_e": 1.89}, "Y": {"coordination": 4.4, "bond_A": 2.252, "bader_charge_e": 1.97}, "N": {"coordination": 3.8, "bond_A": 1.997, "bader_charge_e": -2.24}}, "mean_stress_in_the_plane_GPa": 6.1}, "gap_eV": {"r²SCAN+rVV10": 2.76, "HSE06": 3.58}}, "uniform_reversal": {"by the layered hexagonal structure": {"motion": "Each buckled layer flattens, and buckles the other way.", "barrier_meV_per_formula_unit": {"r²SCAN+rVV10": 76.4, "r²SCAN": 86.1, "PBEsol": 45.9, "LDA": 40.1, "HSE06": 75.1}, "polarisation_uC_per_cm2": {"r²SCAN+rVV10": 76.8, "r²SCAN": 79.1, "PBEsol": 70.1, "LDA": 67.8}, "steepest_slope_as_a_field_there_and_back_MV_per_cm": {"r²SCAN+rVV10": [10.1, 10.2], "r²SCAN": [11.0, 11.2], "PBEsol": [6.7, 6.6], "LDA": [6.2, 5.9]}, "reversed_state's_energy_meV_per_formula_unit": {"r²SCAN+rVV10": 2.9, "r²SCAN": 2.7, "PBEsol": 3.4, "LDA": 4.1}, "r²SCAN+rVV10": {"anions'_mean_travel_against_the_cations_A": 0.739, "effective_charge_of_an_anion_over_that_travel_e": -3.16, "images": {"charge_switched_uC_per_cm2": [0.0, 6.6, 14.6, 24.8, 38.9, 57.1, 78.2, 98.9, 115.8, 129.3, 139.3, 147.2, 153.6], "energy_meV_per_formula_unit": [0.0, 4.4, 15.3, 31.0, 50.2, 68.1, 75.8, 68.4, 52.3, 34.2, 18.8, 7.6, 2.9], "largest_force_left_eV_per_A": 0.03}}, "top": {"r²SCAN+rVV10": {"a_A": 3.426, "c_A": 4.443, "c_over_a": 1.297, "mean_u": 0.5016, "least_and_most_buckling_of_a_column_A": [-0.03, 0.01], "volume_per_cation_site_A3": 22.59, "by_element": {"Al": {"coordination": 4.1, "bond_A": 1.948, "bader_charge_e": 2.5}, "Sc": {"coordination": 4.6, "bond_A": 2.102, "bader_charge_e": 1.87}, "Y": {"coordination": 4.8, "bond_A": 2.213, "bader_charge_e": 1.94}, "N": {"coordination": 4.2, "bond_A": 2.008, "bader_charge_e": -2.25}}, "mean_stress_in_the_plane_GPa": -7.0}, "gap_eV": {"r²SCAN+rVV10": 1.51, "HSE06": 2.26}}}}, "lowest_free_path_found": {"search": "PET-MAD relaxed 10 paths, towards 1 reversed state. The one that was kept, by its r²SCAN+rVV10 top, began as the route by the layered hexagonal structure, taken by single columns. It has 9 high summits in PET-MAD, of which r²SCAN+rVV10 refined 1.", "barrier_meV_per_formula_unit": {"r²SCAN+rVV10": 32.3, "r²SCAN": 33.5, "PBEsol": 24.6, "LDA": 23.0, "HSE06": 30.9}, "r²SCAN+rVV10": {"barrier_eV_per_cell": 1.55, "barrier_over_the_lowest_uniform_one": 0.42, "columns_at_the_top": {"under a fifth of the way": 6, "on their way": 6, "over four fifths of the way": 12}}, "top": {"r²SCAN+rVV10": {"a_A": 3.426, "c_A": 4.721, "c_over_a": 1.378, "mean_u": 0.5247, "least_and_most_buckling_of_a_column_A": [-0.48, 0.4], "volume_per_cation_site_A3": 24.0, "by_element": {"Al": {"coordination": 3.9, "bond_A": 1.931, "bader_charge_e": 2.49}, "Sc": {"coordination": 4.4, "bond_A": 2.122, "bader_charge_e": 1.89}, "Y": {"coordination": 4.5, "bond_A": 2.249, "bader_charge_e": 1.98}, "N": {"coordination": 3.8, "bond_A": 1.993, "bader_charge_e": -2.25}}, "mean_stress_in_the_plane_GPa": 2.8}, "gap_eV": {"r²SCAN+rVV10": 2.23, "HSE06": 3.03}}}, "changes": {"from": "Al0.67Sc0.33N with Y on 8.33% of the cation sites, as a (0001) film at 0% biaxial strain", "the barrier to uniform reversal by the layered hexagonal structure, in meV per formula unit": {"r²SCAN+rVV10": -146.9, "r²SCAN": -148.3, "PBEsol": -133.4, "LDA": -133.4, "HSE06": -145.2, "methods_agree_on_the_sign": "yes"}, "the barrier on the lowest free path found, in meV per formula unit": {"r²SCAN+rVV10": -35.3, "r²SCAN": -31.9, "PBEsol": -37.0, "LDA": -40.6, "HSE06": -32.1, "methods_agree_on_the_sign": "yes"}, "the polarisation that reverses by the layered hexagonal structure, in μC/cm²": {"r²SCAN+rVV10": -24.7, "r²SCAN": -23.4, "PBEsol": -28.8, "LDA": -30.9, "methods_agree_on_the_sign": "yes"}}, "r²SCAN+rVV10_structure_at_the_top_by_the_layered_hexagonal_structure": {"cell_A": [[10.279, 0.0, 0.0], [0.0, 11.869, 0.0], [0.0, 0.0, 8.887]], "fractional_positions": {"Al": "0.9993 0.0076 0.9819; 0.1624 0.2402 0.9877; 0.0001 0.1565 0.2393; 0.9948 0.0015 0.4781; 0.1611 0.2405 0.4739; 0.9956 0.1524 0.7211; 0.1627 0.9266 0.2343; 0.9936 0.4972 0.4765; 0.9922 0.6739 0.7240; 0.1590 0.9222 0.7262; 0.3344 0.1657 0.2339; 0.5023 0.4102 0.2395; 0.5063 0.2461 0.4767; 0.3357 0.4983 0.9867; 0.4998 0.7564 0.9751; 0.5018 0.9238 0.2339; 0.5066 0.7584 0.4862; 0.5037 0.9188 0.7267; 0.8408 0.2348 0.9867; 0.6670 0.1611 0.2400; 0.6674 0.9995 0.4797; 0.8336 0.2350 0.4745; 0.6705 0.1565 0.7218; 0.8316 0.9298 0.2388; 0.6682 0.5037 0.4748; 0.8278 0.7597 0.4882; 0.6688 0.6790 0.7207; 0.8334 0.9249 0.7193", "Sc": "0.1708 0.4032 0.2322; 0.0022 0.4961 0.9850; 0.1658 0.7579 0.9751; 0.1641 0.7574 0.4856; 0.3285 0.9984 0.9836; 0.5039 0.2478 0.9857; 0.3354 0.0001 0.4784; 0.3332 0.1635 0.7284; 0.5063 0.4147 0.7216; 0.3416 0.6731 0.2292; 0.3385 0.4993 0.4743; 0.3412 0.6733 0.7299; 0.6676 0.0008 0.9808; 0.8299 0.3993 0.2367; 0.8311 0.7673 0.9715; 0.6622 0.6794 0.2401", "Y": "0.1641 0.4090 0.7288; 0.9937 0.6738 0.2349; 0.8296 0.4034 0.7259; 0.6658 0.5077 0.9845", "N": "0.9979 0.9988 0.2374; 0.1650 0.2288 0.2361; 0.9992 0.1613 0.4750; 0.1544 0.4067 0.4739; 0.9974 0.9965 0.7243; 0.1507 0.2267 0.7276; 0.0022 0.1642 0.9878; 0.1784 0.4057 0.9888; 0.9985 0.4904 0.2345; 0.1758 0.7695 0.2311; 0.9845 0.6643 0.4919; 0.1541 0.9282 0.4802; 0.9950 0.5170 0.7269; 0.1552 0.7604 0.7289; 0.9952 0.6693 0.9729; 0.1510 0.9278 0.9814; 0.3347 0.0032 0.2331; 0.5025 0.2455 0.2395; 0.3354 0.1780 0.4771; 0.5138 0.4079 0.4764; 0.3325 0.9872 0.7283; 0.5171 0.2401 0.7268; 0.3246 0.1708 0.9857; 0.4865 0.4162 0.9859; 0.3451 0.4940 0.2338; 0.4996 0.7699 0.2370; 0.3461 0.6763 0.4825; 0.5122 0.9167 0.4819; 0.3415 0.5037 0.7270; 0.5138 0.7621 0.7254; 0.3453 0.6627 0.9803; 0.4967 0.9105 0.9805; 0.6641 0.0020 0.2380; 0.8345 0.2259 0.2431; 0.6656 0.1612 0.4760; 0.8320 0.4082 0.4741; 0.6656 0.9979 0.7239; 0.8344 0.2184 0.7204; 0.6797 0.1695 0.9873; 0.8412 0.3925 0.9869; 0.6581 0.4982 0.2459; 0.8221 0.7761 0.2375; 0.6677 0.6730 0.4849; 0.8318 0.9239 0.4833; 0.6634 0.5207 0.7177; 0.8312 0.7621 0.7203; 0.6581 0.6882 0.9777; 0.8448 0.9347 0.9787"}}, "run_times": ["one route's r²SCAN+rVV10 relaxations and elastic bands in our DFT code, with starts and steps from PET-MAD (96 atoms): 639 s on 8 vCPUs (Intel Xeon).", "a search for paths with PET-MAD, and its r²SCAN+rVV10 saddles in our DFT code, 2 runs (96 atoms): 2,981 to 6,942 s each on 16 vCPUs (Intel Xeon).", "r²SCAN+rVV10 single points in our DFT code, with a search for lower electronic states and Bader charges (96 atoms): 371 s on 8 vCPUs (AMD EPYC).", "the phases, bands and saddle relaxed again in r²SCAN, in our DFT code, with steps from PET-MAD (96 atoms): 1,208 s on 8 vCPUs (Intel Xeon).", "r²SCAN single points in our DFT code, with a search for lower electronic states (96 atoms): 170 s on 8 vCPUs (AMD EPYC).", "the phases, bands and saddle relaxed again in PBEsol, in our DFT code, with steps from PET-MAD (96 atoms): 382 s on 8 vCPUs (AMD EPYC).", "PBEsol single points in our DFT code, with a search for lower electronic states (96 atoms): 109 s on 8 vCPUs (Intel Xeon).", "the phases, bands and saddle relaxed again in LDA, in our DFT code, with steps from PET-MAD (96 atoms): 488 s on 8 vCPUs (AMD EPYC).", "LDA single points in our DFT code, with a search for lower electronic states (96 atoms): 89 s on 8 vCPUs (Intel Xeon).", "HSE06 single points in our DFT code, with a search for lower electronic states (96 atoms): 28 s on one H100.", "r²SCAN+rVV10 single points in our DFT code, with a search for lower electronic states and Berry phases (96 atoms): 444 s on 8 vCPUs (Intel Xeon).", "r²SCAN single points in our DFT code, with a search for lower electronic states and Berry phases (96 atoms): 330 s on 8 vCPUs (AMD EPYC).", "PBEsol single points in our DFT code, with a search for lower electronic states and Berry phases (96 atoms): 206 s on 8 vCPUs (Intel Xeon).", "LDA single points in our DFT code, with a search for lower electronic states and Berry phases (96 atoms): 78 s on 8 vCPUs (AMD EPYC)."]}